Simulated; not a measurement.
{"formula": "Y5MgZn6", "space_group": "Immm", "property": "optical response and colour of a metal", "method": {"name": "r²SCAN", "program": "dft", "known_error": "In our tests on 21 metals, its reflectance near 633 nm missed the measured one by 4 percentage points in the median, but by 19 to 28 in copper, TiN and AuAl₂, and in an earlier test by 38 in VN."}, "notes": ["The spectrum is that of independent particles, without local fields or spin–orbit coupling. The free electrons' damping isn't calculated, but taken as 0.1 eV. The transitions between bands are smeared by 0.1 eV, and their lifetimes, which would smooth peaks and dips, are left out.", "A reflectance is a flat surface's at normal incidence, and the colour is that of its mirror reflection in daylight. They and ε are means over polarisations. The film is free-standing and has that mean ε, and the sunlight is AM1.5G. The sphere is far smaller than the wavelength, and a value for a range is a mean over photon energy. The dip is the lowest clear local minimum from 390 to 750 nm, and its place is only rough.", "The lowest plasmon is taken as the first energy at which ε₁ rises through zero with an ε₂ under 2, or under 5 if that zero is sharp. The strongest peak of energy loss can lie far higher. Over 8 eV ε₁ often grazes zero, so the plasmon can be many eV wide, and another zero could have counted. Its energy hasn't been tested against measurement."], "structure": {"cell": {"a": 4.916, "b": 7.09, "c": 15.003}, "sites": [["Y", "2a", 0, 0, 0], ["Y", "4i", 0, 0, 0.3373], ["Y", "4j", 0.5, 0, 0.1701], ["Mg", "2d", 0.5, 0, 0.5], ["Zn", "4h", 0, 0.2392, 0.5], ["Zn", "8l", 0, 0.2592, 0.1603]], "relaxed_in": "r²SCAN", "starting_structure": "a guess, made by putting other elements into a known structure and scaling its cell"}, "values": {"unscreened_plasma_energy_of_free_electrons_eV": 3.23, "least_unscreened_plasma_energy_over_polarisations_eV": 3.06, "polarisation_of_plasmon_and_onset": "along c", "lowest_plasmon_eV": 12.89, "interband_onset_eV": null, "reflectance_percent": {"450 nm": 53, "550 nm": 49, "633 nm": 50, "650 nm": 50}, "permittivity_at_633_nm": {"ε1": 2.3, "ε2": 18}, "dip_in_reflectance": {"wavelength_nm": 720, "reflectance_percent": 48}, "interband_ε2": {"0.5 eV": 80, "0.75 eV": 38, "1 eV": 21, "1.25 eV": 17, "1.5 eV": 16, "2 eV": 18, "3 eV": 15, "5 eV": 5.8}, "colour_CIELAB": {"L*": 76, "a*": 2, "b*": -3, "C*": 3}, "sunlight_absorbed_by_an_opaque_piece_percent": 44, "daylight_through_a_10_nm_film_percent": 26, "width_of_hyperbolic_range_eV": 0.0, "absorption_of_a_small_sphere_in_water_um2_per_um3": {"400 to 700 nm": 15, "700 to 1350 nm": 7.6}, "mean_interband_ε2_from_800_to_2500_nm": 29}, "ground_state": {"method": "r²SCAN", "program": "dft", "energy_above_hull_meV_per_atom": 33, "magnetic_order": "none"}, "notes_on_the_results": {"notes": ["The free electrons' plasma energy is 3.23 eV (3.1 along a, 3.1 along b and 3.5 along c). The plasmon is given for light polarised along c, where the crystal conducts best. That polarisation's ε₁ first rises through zero at 1.52 eV, but with an ε₂ of 14 that is too damped to count as a plasmon. The lowest zero that is sharp, or has little loss, is the plasmon at 12.89 eV.", "For light polarised along c, the ε₂ of the transitions between bands is already over 1 at 0.3 eV, the lowest energy that is looked at, so no onset is given. A clear window, in which it stays under 1 just above the plasmon, is looked for only where the plasmon lies under 5 eV.", "The absorption of a small sphere of it in water has no strong, clear peak between 0.5 and 5 eV, but rises to 87 μm² per μm³ by 5 eV. The sphere's plasmon needs ε₁ near −3.5 and a small ε₂.", "From 1.21 eV to 1.53 eV, ε₁ is negative for one polarisation and positive for another, and that is the widest of several such stretches. But to count as hyperbolic it has to be larger in size than ε₂ in both, and no such range is 0.05 eV wide. Within that stretch it comes nearest at 1.36 eV, where ε is 2.5 + 19i along a, −3.4 + 16i along b and −4.3 + 16i along c."]}, "run_times": {"this_property": ["r²SCAN single point with independent-particle optics (12 atoms, 240 k-points, 120-point k-mesh for the optics, 169 bands, k·p interpolation between the k-points): 1.8 min on 4 vCPUs (AMD EPYC)."]}}